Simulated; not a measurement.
{"formula": "MgPd3", "space_group": "Pm-3m", "property": "plasma frequency and Fermi velocity", "method": {"name": "r²SCAN", "program": "The DFT code and BoltzTraP2 26.3.1", "known_error": "In our tests on 28 metals, its plasma frequencies missed the measured ones by 13% in the median and were mostly too high, most of all in the magnets Fe and FeSn, at 1.7 and 2.6 times the measured."}, "notes": ["BoltzTraP2 interpolated the bands from 1938 irreducible k-points. The sums over the Fermi surface are at 300 K, without spin–orbit coupling. The plasma frequency is Drude's, unscreened. All electrons are taken to have one mean free path λ, which isn't calculated. Correlations that make electrons heavier are left out.", "The remaining notes are on the crystal's structure and ground state.", "A real form can lie above another if it is made at high pressure or temperature. DFT can also misrank two forms, as r²SCAN puts rutile above anatase, and hcp Co above bcc."], "caution": "The crystal's structure or ground state is in some doubt; see the notes after the results.", "structure": {"cell": {"a": 3.931}, "sites": [["Mg", "1a", 0, 0, 0], ["Pd", "3c", 0, 0.5, 0.5]], "relaxed_in": "r²SCAN", "starting_structure": "a calculated one from the Materials Project"}, "values": {"plasma_frequency_eV": 5.98, "rms_fermi_velocity_1e5_m_per_s": 4.78, "resistivity_times_mean_free_path_1e-16_ohm_m2": 8.32}, "ground_state": {"method": "r²SCAN", "program": "dft", "energy_above_hull_meV_per_atom": 8, "magnetic_order": "none"}, "notes_on_the_results": {"notes": ["The remaining notes are on the crystal's structure and ground state.", "The crystal lies 8 meV per atom above another structure of this formula, one from the Materials Project in space group I4/mmm."]}, "run_times": {"this_property": ["r²SCAN single point with band energies, 8 runs (4 atoms, 686 k-points): from 6 s (bands at 60 k-points) to 14 s (bands at 770 k-points) on 4 vCPUs (AMD EPYC), summing to 80 s.", "r²SCAN single point with band energies (4 atoms, 686 k-points, bands at 1,938 k-points): 8 s on 16 vCPUs (AMD EPYC).", "BoltzTraP2, band interpolation and Boltzmann transport, 5 runs (4 atoms): from 15 s (5 bands, 60 irreducible k-points) to 83 s (6 bands, 1,938 irreducible k-points) on 4 vCPUs (AMD EPYC), summing to 2.5 min.", "Together these used 18 vCPU-minutes."]}}